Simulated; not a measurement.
{"material": "amorphous SiO₂/largely crystalline HfO₂ with an oxide layer of 50% Mg and 50% Ti", "family": "dipole layers between amorphous silica and largely crystalline hafnia", "design": {"dopant": "Mg", "codopant": "Ti", "share": 50}, "added_cations_1e14_per_cm2": {"Mg": 3.63, "Ti": 3.63}, "method": "Learned potentials made this structure. NEP89 quenched the two films, and PET-MAD relaxed them, and then, with every mass set to 25 u, melted the middle of the stack at 5000 K, held it at 3200 K for 4.5 ps, cooled it to 1400 K in 9 ps and then to 100 K, and relaxed it. r²SCAN at 500 eV (PAW, Γ point, dipole correction) then relaxed it for up to 12 steps, towards 0.12 eV/Å. Atoms tagged 0 stayed where the potentials put them, and those tagged 2 moved as one body. The undoped stacks' and crystalline oxides' values were calculated beforehand in the DFT code, with the same PAW files. A threshold shift is the vacuum step of a blank, which is the same stack with a layer of HfO₂, less this stack's.", "check_against_measurements": "This method missed its check: for six elements, differences between mean shifts were 0.32 V off, where 0.25 was allowed and predicting no change gives 0.44. That supports a large change's direction, and not its size. The other quantities are unchecked. Measured with Ti alone, in other stacks: about +0.25 V for 1 nm of its oxide (Maeng et al., Applied Physics Letters 96, 082905, 2010).", "limits": "There is no silicon channel, gate metal or fixed charge, and the layer was put at the interface by hand. The potentials have no explicit long-range electrostatics. PET-MAD's energies favour large dipoles more than r²SCAN's do, so it probably exaggerates differences between layers. The slab's free faces can set its gap. The melt's height is fixed by an assumed volume for each oxide, which the added thickness mostly repeats.", "note": "This is one small glass. Its step scatters from glass to glass by 0.6 to 1.2 V, depending on the layer, so only the mean of many is a prediction. A state's shares are as the DFT code divides it among the atoms, and another division would give other shares.", "zero_of_the_shifts": "The blank only adds HfO₂ to HfO₂, which should shift nothing, yet its vacuum step lies 0.26 ± 0.05 V from that of the stack with no layer, for an unknown cause. So the zero of these shifts is unsure by about that much, and those from the blank were mostly more negative than the measured ones. This layer's mean shift is negative from the blank and positive from the stack with no layer, so the calculation doesn't show which way it moves a threshold.", "threshold_shift_of_all_cells_V": {"mean": -0.203, "standard_error": 0.084, "cells": 128, "mean_from_the_stack_with_no_layer": 0.062}, "r2SCAN": {"vacuum_step_hafnia_less_silica_eV": -2.323, "slab_gap_eV": 3.073, "highest_filled_state_shares": {"Si": 0.04, "O": 0.95, "Hf": 0.0, "Ti": 0.0, "Mg": 0.02}, "lowest_empty_state_shares": {"Si": 0.01, "O": 0.19, "Hf": 0.02, "Ti": 0.78, "Mg": 0.01}, "threshold_shift_V": 0.904, "largest_force_left_eV_per_angstrom": 0.685, "dopants": {"Mg": {"effective_coordination_number": 4.16, "oxygen_bond_angstrom": 2.006, "share_of_its_oxygens_on_Si": 0.63, "share_of_its_oxygens_on_Hf": 0.42}, "Ti": {"effective_coordination_number": 4.12, "oxygen_bond_angstrom": 1.847, "share_of_its_oxygens_on_Si": 0.5, "share_of_its_oxygens_on_Hf": 0.38}}, "Si_O_Si_bridges": 40, "oxygens_on_one_Si": 16, "O_O_bonds": 0}, "structure_from_the_learned_potentials": {"cell_angstrom": [10.5, 10.5, 29.0], "elements": "Si O O Si Si Si Si O O Si Si O Si O O O O O O Si O O Si O O O O Si O Si O Si O O O O O O Si O O O Si O Si O Si Si O Si O Si Si O O Si O O O O O O O Si O Si O O O O O O O O O Hf Hf Hf O O O Hf O Hf O Hf O Hf Hf Hf O O O Hf O O Hf Hf O O Hf Hf O O O Hf O O Hf O O Hf O O O O O Hf Hf O O Hf O O Hf O O Hf Hf O O O O O O O O O O O Hf O O O Ti O O O O O O Ti Mg Mg O O O O Ti Mg O Mg O Ti", "tags": "00011000001101010111011001100101111101110100111110001101111001001010101012121222221222212211211211212121112211121121212211221222211121121121112211111111111111111111", "positions_angstrom": [[0.76, 0.581, 6.185], [4.452, 4.374, 8.351], [8.65, 3.185, 7.074], [1.145, 2.295, 14.939], [9.959, 4.148, 10.823], [4.683, 7.5, 6.885], [5.706, 1.906, 6.278], [0.191, 9.733, 6.892], [2.17, 0.05, 5.533], [8.631, 1.666, 6.485], [6.602, 7.498, 10.928], [5.051, 7.066, 10.535], [9.533, 9.768, 8.035], [0.943, 6.551, 14.264], [4.379, 6.017, 6.272], [10.144, 2.541, 11.06], [1.183, 1.844, 7.111], [1.04, 0.208, 11.448], [8.937, 4.72, 11.913], [8.012, 0.904, 12.993], [5.341, 3.475, 6.013], [5.626, 10.372, 9.852], [7.4, 5.1, 12.303], [3.704, 10.429, 7.788], [3.813, 7.754, 8.241], [3.278, 9.148, 10.453], [0.877, 4.858, 11.114], [9.352, 4.511, 7.678], [2.787, 3.875, 6.374], [2.416, 5.849, 14.375], [4.206, 8.718, 5.894], [7.009, 5.091, 15.486], [9.996, 9.866, 9.588], [7.197, 5.052, 13.912], [7.378, 10.36, 14.077], [6.854, 1.158, 11.876], [7.197, 1.58, 5.735], [6.819, 9.009, 11.397], [2.964, 2.911, 10.088], [7.253, 6.715, 12.14], [8.646, 0.603, 7.728], [2.222, 2.378, 11.431], [1.56, 3.396, 7.322], [2.054, 3.38, 8.867], [3.64, 7.736, 9.891], [0.234, 1.338, 15.979], [2.388, 5.304, 11.37], [0.809, 1.789, 11.878], [2.571, 6.668, 10.536], [7.62, 7.162, 8.033], [9.89, 1.242, 5.492], [4.726, 0.668, 8.818], [5.925, 10.377, 11.464], [0.648, 1.882, 13.451], [8.622, 8.436, 8.03], [10.158, 9.819, 11.185], [7.301, 6.891, 9.58], [3.933, 1.7, 9.784], [2.531, 4.981, 15.751], [9.582, 4.357, 9.274], [0.354, 4.46, 7.043], [10.25, 8.356, 11.835], [4.675, 0.869, 5.558], [4.265, 4.461, 6.727], [9.178, 0.198, 12.124], [3.661, 10.243, 6.163], [3.537, 4.299, 10.746], [8.454, 5.859, 7.449], [2.69, 5.138, 12.952], [5.608, 1.663, 7.895], [6.385, 4.35, 11.371], [6.298, 7.531, 7.146], [10.421, 6.541, 17.793], [6.464, 1.469, 23.506], [7.681, 8.141, 18.959], [5.026, 1.468, 21.98], [5.94, 1.442, 17.749], [10.281, 4.963, 21.976], [6.138, 10.217, 21.693], [8.908, 4.962, 23.444], [3.612, 6.723, 21.5], [10.276, 1.468, 21.977], [9.955, 3.299, 17.809], [5.023, 8.469, 21.986], [3.61, 10.221, 21.497], [7.611, 10.216, 23.078], [8.87, 3.208, 21.492], [3.529, 6.705, 19.417], [7.614, 6.716, 23.078], [7.614, 3.213, 23.076], [6.527, 9.46, 16.281], [2.336, 5.203, 18.762], [3.652, 8.473, 23.458], [0.996, 4.711, 17.143], [7.616, 5.25, 19.152], [8.864, 6.718, 21.493], [3.301, 10.297, 19.384], [8.692, 9.991, 19.39], [1.212, 8.468, 23.505], [10.044, 4.923, 19.928], [2.361, 6.718, 23.082], [8.72, 3.418, 19.372], [6.147, 3.216, 21.684], [9.697, 1.412, 19.659], [6.915, 0.036, 18.85], [3.296, 3.181, 19.326], [0.897, 3.216, 21.685], [6.469, 4.964, 23.506], [0.648, 1.45, 18.068], [9.74, 9.904, 17.682], [4.567, 3.173, 17.775], [2.363, 3.216, 23.079], [6.951, 2.992, 18.567], [4.063, 9.706, 15.249], [0.89, 6.718, 21.692], [4.787, 8.545, 19.867], [0.888, 10.219, 21.691], [9.052, 6.625, 19.32], [2.359, 10.219, 23.082], [8.904, 8.468, 23.448], [2.078, 1.528, 19.679], [5.929, 8.642, 18.054], [3.654, 1.468, 23.454], [3.619, 3.214, 21.496], [5.94, 4.917, 17.985], [6.139, 6.719, 21.694], [1.217, 4.965, 23.505], [10.275, 8.468, 21.978], [5.03, 4.965, 21.981], [4.917, 6.8, 17.965], [5.433, 1.524, 15.733], [10.091, 8.433, 19.842], [8.86, 10.218, 21.491], [4.742, 4.914, 19.815], [1.942, 2.983, 17.678], [6.464, 8.467, 23.508], [4.588, 10.241, 17.881], [2.271, 8.292, 19.34], [1.212, 1.471, 23.506], [4.661, 1.514, 19.772], [0.807, 8.516, 17.943], [2.7, 2.212, 15.01], [3.658, 4.967, 23.45], [8.904, 1.463, 23.451], [2.827, 8.5, 15.021], [3.589, 6.99, 14.432], [4.795, 10.31, 12.64], [8.004, 1.35, 16.628], [9.698, 8.814, 14.854], [8.504, 2.133, 13.931], [1.957, 7.951, 16.484], [0.184, 8.123, 13.644], [4.018, 3.268, 15.822], [2.881, 9.995, 12.088], [1.808, 10.313, 17.912], [1.795, 9.129, 13.61], [7.073, 6.249, 16.622], [0.324, 3.682, 15.379], [8.984, 2.542, 15.686], [8.479, 9.971, 15.868], [8.135, 4.057, 16.055], [5.266, 4.891, 9.973], [5.568, 4.465, 15.938], [5.644, 10.463, 14.888]]}, "structure_after_r2SCAN": {"cell_angstrom": [10.5, 10.5, 29.0], "elements": "Si O O Si Si Si Si O O Si Si O Si O O O O O O Si O O Si O O O O Si O Si O Si O O O O O O Si O O O Si O Si O Si Si O Si O Si Si O O Si O O O O O O O Si O Si O O O O O O O O O Hf Hf Hf O O O Hf O Hf O Hf O Hf Hf Hf O O O Hf O O Hf Hf O O Hf Hf O O O Hf O O Hf O O Hf O O O O O Hf Hf O O Hf O O Hf O O Hf Hf O O O O O O O O O O O Hf O O O Ti O O O O O O Ti Mg Mg O O O O Ti Mg O Mg O Ti", "tags": "00011000001101010111011001100101111101110100111110001101111001001010101012121222221222212211211211212121112211121121212211221222211121121121112211111111111111111111", "positions_angstrom": [[0.76, 0.581, 6.185], [4.452, 4.374, 8.351], [8.65, 3.185, 7.074], [0.942, 1.983, 14.829], [9.978, 4.102, 10.792], [4.683, 7.5, 6.885], [5.706, 1.906, 6.278], [0.191, 9.733, 6.892], [2.17, 0.05, 5.533], [8.631, 1.666, 6.485], [6.64, 7.416, 10.92], [5.093, 6.996, 10.508], [9.533, 9.768, 8.035], [0.944, 6.352, 14.178], [4.379, 6.017, 6.272], [10.183, 2.488, 10.923], [1.183, 1.844, 7.111], [1.111, 0.126, 11.402], [8.982, 4.644, 11.927], [8.056, 0.893, 12.907], [5.341, 3.475, 6.013], [5.645, 10.325, 9.804], [7.426, 4.995, 12.264], [3.704, 10.429, 7.788], [3.813, 7.754, 8.241], [3.369, 9.086, 10.519], [0.878, 4.853, 11.039], [9.352, 4.511, 7.678], [2.787, 3.875, 6.374], [2.35, 5.53, 14.32], [4.206, 8.718, 5.894], [6.777, 5.111, 15.38], [10.046, 9.841, 9.564], [7.176, 4.854, 13.858], [7.525, 10.238, 13.932], [6.885, 1.109, 11.8], [7.197, 1.58, 5.735], [6.867, 8.938, 11.35], [2.981, 2.89, 10.064], [7.25, 6.62, 12.148], [8.646, 0.603, 7.728], [2.226, 2.361, 11.403], [1.56, 3.396, 7.322], [2.054, 3.38, 8.867], [3.68, 7.688, 9.895], [-0.014, 0.989, 15.766], [2.398, 5.225, 11.337], [0.818, 1.718, 11.761], [2.617, 6.63, 10.578], [7.62, 7.162, 8.033], [9.89, 1.242, 5.492], [4.726, 0.668, 8.818], [5.99, 10.31, 11.391], [0.512, 1.769, 13.304], [8.622, 8.436, 8.03], [10.205, 9.772, 11.151], [7.347, 6.84, 9.578], [3.959, 1.675, 9.812], [2.404, 4.599, 15.641], [9.582, 4.357, 9.274], [0.354, 4.46, 7.043], [10.267, 8.312, 11.804], [4.675, 0.869, 5.558], [4.265, 4.461, 6.727], [9.228, 0.21, 12.028], [3.661, 10.243, 6.163], [3.578, 4.263, 10.718], [8.454, 5.859, 7.449], [2.617, 4.843, 12.898], [5.608, 1.663, 7.895], [6.454, 4.263, 11.28], [6.298, 7.531, 7.146], [10.297, 6.102, 17.542], [6.315, 0.93, 23.234], [7.586, 7.646, 18.619], [4.877, 0.929, 21.708], [5.838, 0.835, 17.481], [10.133, 4.424, 21.704], [5.989, 9.678, 21.421], [8.76, 4.423, 23.172], [3.464, 6.184, 21.228], [10.127, 0.928, 21.705], [9.757, 2.854, 17.558], [4.875, 7.93, 21.713], [3.462, 9.682, 21.225], [7.462, 9.677, 22.806], [8.722, 2.669, 21.22], [3.412, 6.251, 19.154], [7.465, 6.176, 22.806], [7.466, 2.674, 22.804], [6.632, 9.366, 16.122], [2.205, 4.716, 18.607], [3.504, 7.934, 23.186], [0.889, 4.32, 17.04], [7.471, 4.756, 18.857], [8.715, 6.179, 21.221], [3.247, 9.724, 19.077], [8.544, 9.488, 19.149], [1.063, 7.929, 23.233], [9.898, 4.4, 19.654], [2.212, 6.179, 22.81], [8.541, 2.891, 19.126], [5.998, 2.677, 21.412], [9.576, 0.933, 19.443], [6.818, -0.421, 18.666], [3.146, 2.618, 19.071], [0.749, 2.676, 21.413], [6.321, 4.425, 23.233], [0.514, 0.922, 17.855], [9.68, 9.571, 17.498], [4.414, 2.632, 17.486], [2.214, 2.676, 22.807], [6.715, 2.433, 18.486], [4.364, 9.036, 15.031], [0.742, 6.178, 21.42], [4.685, 7.992, 19.568], [0.74, 9.68, 21.419], [8.918, 6.116, 19.063], [2.21, 9.68, 22.81], [8.756, 7.929, 23.176], [1.953, 0.947, 19.432], [5.936, 7.958, 17.494], [3.505, 0.929, 23.182], [3.471, 2.675, 21.224], [5.752, 4.268, 17.838], [5.99, 6.18, 21.422], [1.069, 4.426, 23.233], [10.126, 7.929, 21.706], [4.882, 4.426, 21.709], [4.791, 6.202, 17.734], [5.301, 1.173, 15.429], [9.957, 7.912, 19.571], [8.712, 9.679, 21.219], [4.593, 4.353, 19.569], [1.734, 2.523, 17.538], [6.316, 7.928, 23.236], [4.528, 9.626, 17.572], [2.112, 7.826, 19.138], [1.063, 0.932, 23.234], [4.519, 0.96, 19.478], [0.705, 8.064, 17.7], [2.496, 1.813, 14.961], [3.509, 4.428, 23.178], [8.756, 0.923, 23.178], [2.881, 8.112, 14.987], [3.582, 6.605, 14.355], [4.898, 10.217, 12.62], [7.865, 1.206, 16.48], [9.814, 8.567, 14.87], [8.412, 2.14, 13.882], [2.077, 7.425, 16.46], [0.238, 7.946, 13.575], [3.968, 2.876, 15.528], [2.917, 9.883, 12.152], [1.743, 9.835, 17.572], [1.869, 8.91, 13.616], [6.749, 6.522, 16.17], [0.15, 3.391, 15.281], [8.755, 2.552, 15.691], [8.619, 9.914, 15.683], [7.8, 4.076, 16.228], [5.307, 4.852, 9.937], [5.378, 4.313, 15.77], [5.716, 10.168, 14.588]]}, "run_times": ["melt and quench of 2 cells with the learned potential PET-MAD, 64 runs (164 atoms): 3,174 to 5,339 s each on 4 vCPUs (AMD EPYC, Intel Xeon).", "r²SCAN relaxation, 128 runs (164 atoms): 105 to 850 s each on 16 vCPUs (AMD EPYC, Intel Xeon).", "HSE06 single point, 4 runs (164 atoms): 424 to 1,184 s each on 16 vCPUs (AMD EPYC, Intel Xeon)."]}